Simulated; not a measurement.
{"formula": "PtSeS", "space_group": "R-3m", "property": "band gap", "method": {"name": "HSE06, without phonons or spin–orbit coupling, but for the values that name the coupling", "program": "dft", "known_error": "In our tests on nine compounds of Pd, Pt or Ir without moments, none an oxide, fluoride or chloride, HSE06 missed the measured gap by 0.3 eV on average, either way."}, "notes": ["HSE06's band edges were sought on its k-mesh, at points where the ground state's bands lie at or near their edges, and where its own levels pointed to a narrower gap. So a place that symmetry doesn't fix is usually taken from those bands, and is only rough.", "The change that spin–orbit coupling makes to the gap is from HSE06 made self-consistent with it.", "Coordinates of k are in the reciprocal axes of the conventional cell."], "caution": "The crystal's structure or ground state is in some doubt; see the notes after the results.", "values": {"band_gap_eV": 0.73, "gap_type": "indirect", "valence_top_at": "near k = (0.05, 0.05, 0)", "conduction_bottom_at": "near k = (0.3, 0.3, 0)", "least_direct_gap_eV": 1.41, "least_direct_gap_at": "near k = (0, 0.25, 1.25)", "band_gap_with_spin_orbit_eV": 0.78, "least_direct_gap_with_spin_orbit_eV": 1.44}, "structure": {"cell": {"a": 3.624, "c": 32.234}, "sites": [["Pt", "6c", 0, 0, 0.0759], ["Se", "6c", 0, 0, 0.2156], ["S", "6c", 0, 0, 0.372]], "relaxed_in": "r²SCAN+rVV10", "starting_structure": "a calculated one from the Open Quantum Materials Database"}, "ground_state": {"method": "r²SCAN+rVV10", "program": "dft", "energy_above_hull_meV_per_atom": 18, "band_gap_eV": 0.32, "band_gap_with_spin_orbit_eV": 0.34, "magnetic_order": "none"}, "notes_on_the_results": {"notes": ["The remaining notes are on the crystal's structure and ground state.", "Another structure of this formula, one from the Materials Project in space group P3m1, lies 7 meV per atom below the crystal."]}, "run_times": {"this_property": ["HSE06 single point with band energies, 2 runs (6 atoms): 30 s (49 k-points, bands at 3 k-points) and 42 s (128 k-points, bands at 6 k-points) on 16 vCPUs (Intel Xeon).", "HSE06 single point (6 atoms, 128 k-points): 1.9 min on 16 vCPUs (Intel Xeon).", "HSE06+SOC single point with band energies (6 atoms, 49 k-points, bands at 3 k-points): 52 s on 16 vCPUs (Intel Xeon).", "Together these used 63 vCPU-minutes."]}}